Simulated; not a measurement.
{"formula": "CsLi2BS3", "space_group": "Pnma", "property": "band gap", "method": {"name": "HSE06, without phonons or spin–orbit coupling, but for the values that name the coupling", "program": "dft"}, "notes": ["HSE06's band edges were sought on its k-mesh, at points where the ground state's bands lie at or near their edges, and where its own levels pointed to a narrower gap. So a place that symmetry doesn't fix is usually taken from those bands, and is only rough.", "Coordinates of k are in the reciprocal axes of the conventional cell."], "values": {"band_gap_eV": 4.15, "gap_type": "indirect", "valence_top_at": "Γ", "conduction_bottom_at": "near k = (0, 0, 0.36)", "least_direct_gap_eV": 4.23, "least_direct_gap_at": "near k = (0, 0, 0.25)", "band_gap_with_spin_orbit_eV": 4.15}, "structure": {"cell": {"a": 10.023, "b": 8.005, "c": 8.074}, "sites": [["Cs", "4c", 0.0053, 0.25, 0.0578], ["Li", "8d", 0.1319, 0.038, 0.5356], ["B", "4c", 0.3316, 0.25, 0.846], ["S", "4c", 0.4596, 0.25, 0.0106], ["S", "8d", 0.23, 0.549, 0.2749]], "relaxed_in": "r²SCAN", "starting_structure": "a measured one from the Crystallography Open Database"}, "ground_state": {"method": "r²SCAN", "program": "dft", "energy_above_hull_meV_per_atom": 0, "band_gap_eV": 3.52, "magnetic_order": "none"}, "notes_on_the_results": {"notes": ["At their nearest, the two edges' k-points lie 0.28 Å⁻¹ apart.", "Spin–orbit coupling doesn't change the gap in r²SCAN on this structure, and so is taken not to change HSE06's."], "on_the_method": {"known_error": "In our tests on crystals other than halides to which it gave 4 to 6 eV, HSE06 missed 14 measured band gaps by 0.4 eV on average, nearly always too narrow, and 28 edges of absorption by as much, either way."}}, "run_times": {"this_property": ["HSE06 single point with band energies (28 atoms, 8 k-points, bands at 6 k-points): 35 s on 16 vCPUs (AMD EPYC).", "r²SCAN+SOC single point with band energies (28 atoms, 3×3×3 k-mesh, with a search for the band edges over many further k-points): 24 s on 16 vCPUs (AMD EPYC).", "Together these used 16 vCPU-minutes.", "Of these, the runs added for a study of the band edges with spin–orbit coupling (methods run: r²SCAN+SOC) used 6.4 vCPU-minutes.", "A calculation may also rest on runs that weren't added for it."]}}